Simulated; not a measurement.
{"formula": "Zr6FeCo5", "space_group": "Cmmm", "property": "Bader charges", "method": {"name": "r²SCAN, with Bader's analysis of the density", "program": "our DFT code", "known_error": "In our tests on over 100 crystals, our DFT code's and VASP's mean charges of an element differed by 0.01 e in the median, and by about 0.3 e at most, in perchlorates, where our DFT code's match a calculation with all the electrons."}, "notes": ["A Bader charge is not an oxidation state: in a salt it's usually smaller, and in an alloy it also counts how the atoms share the space.", "Our own script averages the atoms' charges, and gives any maximum of the density on a bond between two like atoms of a non-metal or metalloid to those atoms.", "Electrons between the atoms, as in an electride, count as an atom's unless the density has a maximum there.", "The remaining notes are on the crystal's structure and ground state.", "r²SCAN puts the magnetic metals Cr, Fe and Co too low in energy beside many of their compounds, so one that has been made can seem unstable, most of all where that element is among its competing phases.", "r²SCAN can give a metal moments that are too large, or that the real one lacks, and can choose the wrong order."], "values": {"mean_charges_e": {"Zr": 1.34, "Fe": -1.36, "Co": -1.34}, "mean_basin_volumes_Å3": {"Zr": 14.4, "Fe": 18.6, "Co": 18.5}}, "structure": {"cell": {"a": 4.537, "b": 13.609, "c": 6.404}, "sites": [["Zr", "4k", 0, 0, 0.2484], ["Zr", "8n", 0, 0.3344, 0.2493], ["Fe", "2b", 0.5, 0, 0], ["Co", "2c", 0.5, 0, 0.5], ["Co", "4i", 0, 0.1674, 0], ["Co", "4j", 0, 0.1665, 0.5]], "relaxed_in": "r²SCAN", "starting_structure": "a calculated one from the Alexandria database"}, "ground_state": {"method": "r²SCAN", "program": "our DFT code", "energy_above_hull_meV_per_atom": 13, "magnetic_order": "ferromagnetic"}, "run_times": {"this_property": ["Our DFT code, r²SCAN single point with Bader charges (12 atoms, 432 k-points, spin-polarised): 61 s on 16 vCPUs (Intel Xeon)."]}}